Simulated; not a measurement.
{"formula": "Yb2Au3Sn2", "space_group": "R-3m", "property": "electric field gradients and quadrupole couplings", "method": {"name": "r²SCAN", "program": "dft", "known_error": "These runs use's own PAW data, which differ from the ground state's."}, "notes": ["The gradients are for atoms at rest. Vzz is the tensor's principal value of largest size. A coupling is the size of eQVzz/h, for the isotope's tabulated quadrupole moment Q (Stone, IAEA, INDC(NDS)-0833, 2021). A site's number counts its element's sites in the structure's order.", "Spin–orbit coupling is left out, which can move the gradients at and beside Yb, Au and Sn. In our tests it moved some heavy elements' by next to nothing, and Bi's in Bi₂Se₃ by over half.", "The remaining notes are on the crystal's structure and ground state.", "r²SCAN binds trivalent Yb too weakly, by about 0.6 eV for each Yb atom beyond its usual error, and divalent YbCl₂ by 0.4, in our tests against measurement. It also puts Yb's filled 4f levels too high, which narrows the gap of a compound of divalent Yb or closes it."], "caution": "Some of these results are doubtful; see the notes after them.", "values": {"sites": {"Yb1": {"Vzz_1e21_V_per_m2": null}, "Yb2": {"Vzz_1e21_V_per_m2": null}, "Yb3": {"Vzz_1e21_V_per_m2": null}, "Au1": {"Vzz_1e21_V_per_m2": 2.44, "asymmetry": 0.0, "Vzz_axis": "along c (along its bonds to Sn and Yb)", "isotope": "197Au", "quadrupole_coupling_size_MHz": 32.3, "highest_NQR_line_MHz": 16.1}, "Au2": {"Vzz_1e21_V_per_m2": 34.1, "asymmetry": 0.0, "Vzz_axis": "along c", "isotope": "197Au", "quadrupole_coupling_size_MHz": 452, "highest_NQR_line_MHz": 226}, "Au3": {"Vzz_1e21_V_per_m2": -9.5, "asymmetry": 0.0, "Vzz_axis": "along c (along its bonds to Sn and Yb)", "isotope": "197Au", "quadrupole_coupling_size_MHz": 126, "highest_NQR_line_MHz": 62.8}, "Sn1": {"Vzz_1e21_V_per_m2": 3.95, "asymmetry": 0.0}, "Sn2": {"Vzz_1e21_V_per_m2": 9.3, "asymmetry": 0.0}}}, "structure": {"cell": {"a": 4.784, "c": 47.297}, "sites": [["Yb", "3a", 0, 0, 0], ["Yb", "3b", 0, 0, 0.5], ["Yb", "6c", 0, 0, 0.0776], ["Au", "6c", 0, 0, 0.1431], ["Au", "6c", 0, 0, 0.2986], ["Au", "6c", 0, 0, 0.4344], ["Sn", "6c", 0, 0, 0.2088], ["Sn", "6c", 0, 0, 0.3738]], "relaxed_in": "r²SCAN", "starting_structure": "a measured one from the Crystallography Open Database"}, "ground_state": {"method": "r²SCAN", "program": "dft", "energy_above_hull_meV_per_atom": 0, "magnetic_order": "none"}, "notes_on_the_results": {"notes": ["In 10²¹ V/m², Vzz comes out as −0.05 (asymmetry 0.00) at Yb1, +2.2 (asymmetry 0.00) at Yb2 and +3.44 (asymmetry 0.00) at Yb3. That isn't given as a value, since the f shell may be partly filled, and this calculation can't be relied on for which of its orbitals are filled.", "By Löwdin's projections in the DFT code, Au1's d orbitals hold 9.65 electrons, and dxy + dx²−y² − (dxz + dyz)/2 − dz² is −0.02, with z along the axis of Vzz; Au2's d orbitals hold 9.63 electrons, and dxy + dx²−y² − (dxz + dyz)/2 − dz² is −0.08, with z along the axis of Vzz; Au3's d orbitals hold 9.63 electrons, and dxy + dx²−y² − (dxz + dyz)/2 − dz² is +0.01, with z along the axis of Vzz. These counts move charge from anions to cations, so they compare only between sites with like neighbours, and to about 0.03 electron. A positive imbalance makes Vzz more positive, but uneven p orbitals, which aren't counted, often outweigh it.", "The gradient at Au1, Au2 and Au3 is less sure than the known error says. Those of linear gold(I) were 11 to 38% too small, and those of square-planar gold(III) up to 1.9 mm/s off, most of all where the measured one is near zero.", "At Sn1 and Sn2, a coarser mesh of k-points may change the gradient by up to a quarter, or by 0.04 × 10²¹ V/m² where it is small."]}, "run_times": {"this_property": ["r²SCAN single point with electric field gradients (14 atoms, 675 k-points): 90 s on 4 vCPUs (Intel Xeon).", "r²SCAN single point with electric field gradients on a coarser k-mesh as a check (14 atoms, 392 k-points): 3.9 min on 4 vCPUs (Intel Xeon).", "r²SCAN single point (14 atoms, 392 k-points): 29 s on 16 vCPUs (AMD EPYC).", "Together these used 29 vCPU-minutes."]}}